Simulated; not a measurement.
{"series": "on α-cristobalite SiO₂(101) with 4.9 single silanols per nm²: first MoCl₅ binds at O–H and loses Cl as HCl; and in this step a molecule swaps H for the grafted group's Cl", "what_changes": "the molecule", "about": "These values are gathered from the members' own records, and the series may have further members that aren't given here. A pair of members is compared in the methods that have both. The methods disagree on it if two put it in opposite orders, each by more than any stated margin, and it's otherwise too close to tell if one is within that margin. Signs are counted likewise. A percentage is null where the mean size is within the margin. Agreement between methods doesn't show that they're right.", "quantities": [{"quantity": "the barrier from the lowest earlier minimum on the surface to the saddle, in eV", "methods_and_checks": ["Plane-wave PAW DFT on slabs in the DFT code, with no zero-point terms. A learned potential proposed the structures, r²SCAN+rVV10 converged them, and any other method is a single point on those. This sort of step hasn't been checked against measurements. Where 17 of our saddles' energies from the gas were set against experiments, mostly for small molecules on silicon and metals, r²SCAN+rVV10 was off by 0.38 eV on average (70% of their mean size), and too low in 16. On the same structures the error was 0.30 eV (55%) in rev-vdW-DF2, 0.28 eV (51%) in RPBE. RPBE has no dispersion term, so can put a state that dispersion binds, as it does a large adsorbed molecule, far too high. The methods' agreement is therefore also counted without it. A value “on a cluster” is a hybrid's on the slab, corrected to the named method on a cluster that is cut from it, and so isn't independent of that hybrid's."], "members": [{"member": "AlHMe₂ monomer", "note": "Its own record lists a doubt.", "r²SCAN+rVV10": 0.09, "CCSD(T) on a cluster": 0.07, "HSE06-D3(BJ)": 0.05, "rev-vdW-DF2": 0.1, "RPBE": 0.13, "ωB97M-V on a cluster": 0.03}, {"member": "BH₃ monomer", "r²SCAN+rVV10": 0.69, "CCSD(T) on a cluster": 0.52, "HSE06-D3(BJ)": 0.63, "rev-vdW-DF2": 0.71, "RPBE": 0.74, "ωB97M-V on a cluster": 0.45}, {"member": "GeH₄", "r²SCAN+rVV10": 0.75, "CCSD(T) on a cluster": 0.79, "HSE06-D3(BJ)": 0.72, "rev-vdW-DF2": 0.74, "RPBE": 0.89, "ωB97M-V on a cluster": 0.77}, {"member": "SiH₄", "r²SCAN+rVV10": 0.71, "CCSD(T) on a cluster": 0.73, "HSE06-D3(BJ)": 0.59, "rev-vdW-DF2": 0.71, "RPBE": 0.75, "ωB97M-V on a cluster": 0.71}, {"member": "Si₂H₆", "r²SCAN+rVV10": 0.65, "CCSD(T) on a cluster": 0.7, "HSE06-D3(BJ)": 0.66, "rev-vdW-DF2": 0.68, "RPBE": 0.82, "ωB97M-V on a cluster": 0.72}], "agreement": {"margin": 0.03, "all methods but CCSD(T) on a cluster and RPBE and ωB97M-V on a cluster": {"on_each_member's_sign": {"agree": 5, "disagree": 0}, "on_each_pair's_order": {"agree": 5, "disagree": 1, "too_close_to_tell": 4}}, "all methods": {"on_each_member's_sign": {"agree": 4, "disagree": 0, "too_close_to_tell": 1}, "on_each_pair's_order": {"agree": 5, "disagree": 3, "too_close_to_tell": 2}}, "HSE06-D3(BJ) against r²SCAN+rVV10": {"on_each_member's_sign": {"agree": 5, "disagree": 0}, "on_each_pair's_order": {"agree": 7, "disagree": 1, "too_close_to_tell": 2}, "mean_difference": -0.048, "mean_absolute_difference_as_percent_of_the_mean_size": 9.0, "mean_absolute_difference_in_changes_between_members_as_percent_of_their_mean_size": 21.0}, "rev-vdW-DF2 against r²SCAN+rVV10": {"on_each_member's_sign": {"agree": 5, "disagree": 0}, "on_each_pair's_order": {"agree": 5, "disagree": 0, "too_close_to_tell": 5}, "mean_difference": 0.01, "mean_absolute_difference_as_percent_of_the_mean_size": 2.4, "mean_absolute_difference_in_changes_between_members_as_percent_of_their_mean_size": 7.2}, "CCSD(T) on a cluster against r²SCAN+rVV10": {"on_each_member's_sign": {"agree": 5, "disagree": 0}, "on_each_pair's_order": {"agree": 7, "disagree": 1, "too_close_to_tell": 2}, "mean_difference": -0.016, "mean_absolute_difference_as_percent_of_the_mean_size": 10.4, "mean_absolute_difference_in_changes_between_members_as_percent_of_their_mean_size": 36.2}, "RPBE against r²SCAN+rVV10": {"on_each_member's_sign": {"agree": 5, "disagree": 0}, "on_each_pair's_order": {"agree": 7, "disagree": 2, "too_close_to_tell": 1}, "mean_difference": 0.088, "mean_absolute_difference_as_percent_of_the_mean_size": 15.2, "mean_absolute_difference_in_changes_between_members_as_percent_of_their_mean_size": 26.1}, "ωB97M-V on a cluster against r²SCAN+rVV10": {"on_each_member's_sign": {"agree": 4, "disagree": 0, "too_close_to_tell": 1}, "on_each_pair's_order": {"agree": 7, "disagree": 1, "too_close_to_tell": 2}, "mean_difference": -0.042, "mean_absolute_difference_as_percent_of_the_mean_size": 13.5, "mean_absolute_difference_in_changes_between_members_as_percent_of_their_mean_size": 50.7}}}, {"quantity": "the largest rise on the whole way from the reactants to the products, any desorption included, in eV", "methods_and_checks": ["Plane-wave PAW DFT on slabs in the DFT code, with no zero-point terms. A learned potential proposed the structures, r²SCAN+rVV10 converged them, and any other method is a single point on those. This sort of step hasn't been checked against measurements. Where 17 of our saddles' energies from the gas were set against experiments, mostly for small molecules on silicon and metals, r²SCAN+rVV10 was off by 0.38 eV on average (70% of their mean size), and too low in 16. On the same structures the error was 0.30 eV (55%) in rev-vdW-DF2, 0.28 eV (51%) in RPBE. RPBE has no dispersion term, so can put a state that dispersion binds, as it does a large adsorbed molecule, far too high. The methods' agreement is therefore also counted without it. A value “on a cluster” is a hybrid's on the slab, corrected to the named method on a cluster that is cut from it, and so isn't independent of that hybrid's."], "members": [{"member": "AlHMe₂ monomer", "note": "Its own record lists a doubt.", "r²SCAN+rVV10": 1.17, "CCSD(T) on a cluster": 1.18, "HSE06-D3(BJ)": 1.17, "rev-vdW-DF2": 1.0, "RPBE": 0.13, "ωB97M-V on a cluster": 1.14}, {"member": "BH₃ monomer", "r²SCAN+rVV10": 1.01, "CCSD(T) on a cluster": 0.74, "HSE06-D3(BJ)": 0.88, "rev-vdW-DF2": 0.94, "RPBE": 0.74, "ωB97M-V on a cluster": 0.72}, {"member": "GeH₄", "r²SCAN+rVV10": 0.75, "CCSD(T) on a cluster": 0.79, "HSE06-D3(BJ)": 0.72, "rev-vdW-DF2": 0.74, "RPBE": 1.15, "ωB97M-V on a cluster": 0.77}, {"member": "SiH₄", "r²SCAN+rVV10": 0.71, "CCSD(T) on a cluster": 0.73, "HSE06-D3(BJ)": 0.59, "rev-vdW-DF2": 0.71, "RPBE": 1.01, "ωB97M-V on a cluster": 0.71}, {"member": "Si₂H₆", "r²SCAN+rVV10": 0.65, "CCSD(T) on a cluster": 0.7, "HSE06-D3(BJ)": 0.7, "rev-vdW-DF2": 0.68, "RPBE": 1.04, "ωB97M-V on a cluster": 0.72}], "agreement": {"margin": 0.03, "all methods but CCSD(T) on a cluster and RPBE and ωB97M-V on a cluster": {"on_each_member's_sign": {"agree": 5, "disagree": 0}, "on_each_pair's_order": {"agree": 7, "disagree": 1, "too_close_to_tell": 2}}, "all methods": {"on_each_member's_sign": {"agree": 5, "disagree": 0}, "on_each_pair's_order": {"agree": 0, "disagree": 8, "too_close_to_tell": 2}}, "HSE06-D3(BJ) against r²SCAN+rVV10": {"on_each_member's_sign": {"agree": 5, "disagree": 0}, "on_each_pair's_order": {"agree": 8, "disagree": 1, "too_close_to_tell": 1}, "mean_difference": -0.046, "mean_absolute_difference_as_percent_of_the_mean_size": 7.7, "mean_absolute_difference_in_changes_between_members_as_percent_of_their_mean_size": 35.8}, "rev-vdW-DF2 against r²SCAN+rVV10": {"on_each_member's_sign": {"agree": 5, "disagree": 0}, "on_each_pair's_order": {"agree": 8, "disagree": 0, "too_close_to_tell": 2}, "mean_difference": -0.044, "mean_absolute_difference_as_percent_of_the_mean_size": 6.5, "mean_absolute_difference_in_changes_between_members_as_percent_of_their_mean_size": 35.1}, "CCSD(T) on a cluster against r²SCAN+rVV10": {"on_each_member's_sign": {"agree": 5, "disagree": 0}, "on_each_pair's_order": {"agree": 7, "disagree": 1, "too_close_to_tell": 2}, "mean_difference": -0.03, "mean_absolute_difference_as_percent_of_the_mean_size": 9.1, "mean_absolute_difference_in_changes_between_members_as_percent_of_their_mean_size": 50.0}, "RPBE against r²SCAN+rVV10": {"on_each_member's_sign": {"agree": 5, "disagree": 0}, "on_each_pair's_order": {"agree": 2, "disagree": 7, "too_close_to_tell": 1}, "mean_difference": -0.044, "mean_absolute_difference_as_percent_of_the_mean_size": 55.9, "mean_absolute_difference_in_changes_between_members_as_percent_of_their_mean_size": 264.2}, "ωB97M-V on a cluster against r²SCAN+rVV10": {"on_each_member's_sign": {"agree": 5, "disagree": 0}, "on_each_pair's_order": {"agree": 6, "disagree": 1, "too_close_to_tell": 3}, "mean_difference": -0.046, "mean_absolute_difference_as_percent_of_the_mean_size": 9.6, "mean_absolute_difference_in_changes_between_members_as_percent_of_their_mean_size": 57.5}}}, {"quantity": "the saddle's energy from the gas, in eV", "methods_and_checks": ["Plane-wave PAW DFT on slabs in the DFT code, with no zero-point terms. A learned potential proposed the structures, r²SCAN+rVV10 converged them, and any other method is a single point on those. This sort of step hasn't been checked against measurements. Where 17 of our saddles' energies from the gas were set against experiments, mostly for small molecules on silicon and metals, r²SCAN+rVV10 was off by 0.38 eV on average (70% of their mean size), and too low in 16. On the same structures the error was 0.30 eV (55%) in rev-vdW-DF2, 0.28 eV (51%) in RPBE. RPBE has no dispersion term, so can put a state that dispersion binds, as it does a large adsorbed molecule, far too high. The methods' agreement is therefore also counted without it. A value “on a cluster” is a hybrid's on the slab, corrected to the named method on a cluster that is cut from it, and so isn't independent of that hybrid's."], "members": [{"member": "AlHMe₂ monomer", "note": "Its own record lists a doubt.", "r²SCAN+rVV10": -1.67, "CCSD(T) on a cluster": -1.76, "HSE06-D3(BJ)": -1.75, "rev-vdW-DF2": -1.45, "RPBE": -0.78, "ωB97M-V on a cluster": -1.77}, {"member": "BH₃ monomer", "r²SCAN+rVV10": -0.34, "CCSD(T) on a cluster": -0.41, "HSE06-D3(BJ)": -0.4, "rev-vdW-DF2": -0.23, "RPBE": 0.26, "ωB97M-V on a cluster": -0.45}, {"member": "GeH₄", "r²SCAN+rVV10": 0.58, "CCSD(T) on a cluster": 0.61, "HSE06-D3(BJ)": 0.53, "rev-vdW-DF2": 0.62, "RPBE": 1.15, "ωB97M-V on a cluster": 0.59}, {"member": "SiH₄", "r²SCAN+rVV10": 0.43, "CCSD(T) on a cluster": 0.47, "HSE06-D3(BJ)": 0.4, "rev-vdW-DF2": 0.5, "RPBE": 1.01, "ωB97M-V on a cluster": 0.47}, {"member": "Si₂H₆", "r²SCAN+rVV10": 0.33, "CCSD(T) on a cluster": 0.32, "HSE06-D3(BJ)": 0.24, "rev-vdW-DF2": 0.38, "RPBE": 1.04, "ωB97M-V on a cluster": 0.32}], "agreement": {"margin": 0.03, "all methods but CCSD(T) on a cluster and RPBE and ωB97M-V on a cluster": {"on_each_member's_sign": {"agree": 5, "disagree": 0}, "on_each_pair's_order": {"agree": 10, "disagree": 0}}, "all methods": {"on_each_member's_sign": {"agree": 4, "disagree": 1}, "on_each_pair's_order": {"agree": 9, "disagree": 0, "too_close_to_tell": 1}}, "HSE06-D3(BJ) against r²SCAN+rVV10": {"on_each_member's_sign": {"agree": 5, "disagree": 0}, "on_each_pair's_order": {"agree": 10, "disagree": 0}, "mean_difference": -0.062, "mean_absolute_difference_as_percent_of_the_mean_size": 9.3, "mean_absolute_difference_in_changes_between_members_as_percent_of_their_mean_size": 2.8}, "rev-vdW-DF2 against r²SCAN+rVV10": {"on_each_member's_sign": {"agree": 5, "disagree": 0}, "on_each_pair's_order": {"agree": 10, "disagree": 0}, "mean_difference": 0.098, "mean_absolute_difference_as_percent_of_the_mean_size": 14.6, "mean_absolute_difference_in_changes_between_members_as_percent_of_their_mean_size": 8.0}, "CCSD(T) on a cluster against r²SCAN+rVV10": {"on_each_member's_sign": {"agree": 5, "disagree": 0}, "on_each_pair's_order": {"agree": 10, "disagree": 0}, "mean_difference": -0.02, "mean_absolute_difference_as_percent_of_the_mean_size": 7.2, "mean_absolute_difference_in_changes_between_members_as_percent_of_their_mean_size": 6.8}, "RPBE against r²SCAN+rVV10": {"on_each_member's_sign": {"agree": 4, "disagree": 1}, "on_each_pair's_order": {"agree": 9, "disagree": 0, "too_close_to_tell": 1}, "mean_difference": 0.67, "mean_absolute_difference_as_percent_of_the_mean_size": 100.0, "mean_absolute_difference_in_changes_between_members_as_percent_of_their_mean_size": 14.6}, "ωB97M-V on a cluster against r²SCAN+rVV10": {"on_each_member's_sign": {"agree": 5, "disagree": 0}, "on_each_pair's_order": {"agree": 10, "disagree": 0}, "mean_difference": -0.034, "mean_absolute_difference_as_percent_of_the_mean_size": 8.1, "mean_absolute_difference_in_changes_between_members_as_percent_of_their_mean_size": 7.8}}}, {"quantity": "the adsorption energy, in eV"}, {"quantity": "the reaction energy, in eV", "methods_and_checks": ["Plane-wave PAW DFT on slabs in the DFT code, with no zero-point terms. A learned potential proposed the structures, r²SCAN+rVV10 converged them, and any other method is a single point on those. This sort of step hasn't been checked against measurements. Where 17 of our saddles' energies from the gas were set against experiments, mostly for small molecules on silicon and metals, r²SCAN+rVV10 was off by 0.38 eV on average (70% of their mean size), and too low in 16. On the same structures the error was 0.30 eV (55%) in rev-vdW-DF2, 0.28 eV (51%) in RPBE. RPBE has no dispersion term, so can put a state that dispersion binds, as it does a large adsorbed molecule, far too high. The methods' agreement is therefore also counted without it. A value “on a cluster” is a hybrid's on the slab, corrected to the named method on a cluster that is cut from it, and so isn't independent of that hybrid's."], "members": [{"member": "AlHMe₂ monomer", "note": "Its own record lists a doubt.", "r²SCAN+rVV10": -0.8, "CCSD(T) on a cluster": -0.98, "HSE06-D3(BJ)": -0.91, "rev-vdW-DF2": -0.7, "RPBE": -0.94, "ωB97M-V on a cluster": -1.04}, {"member": "BH₃ monomer", "r²SCAN+rVV10": -0.02, "CCSD(T) on a cluster": -0.19, "HSE06-D3(BJ)": -0.16, "rev-vdW-DF2": 0.0, "RPBE": -0.26, "ωB97M-V on a cluster": -0.25}, {"member": "GeH₄", "r²SCAN+rVV10": 0.39, "CCSD(T) on a cluster": 0.2, "HSE06-D3(BJ)": 0.24, "rev-vdW-DF2": 0.43, "RPBE": 0.16, "ωB97M-V on a cluster": 0.12}, {"member": "SiH₄", "r²SCAN+rVV10": 0.13, "CCSD(T) on a cluster": -0.06, "HSE06-D3(BJ)": 0.0, "rev-vdW-DF2": 0.2, "RPBE": -0.06, "ωB97M-V on a cluster": -0.14}, {"member": "Si₂H₆", "r²SCAN+rVV10": 0.15, "CCSD(T) on a cluster": -0.05, "HSE06-D3(BJ)": 0.01, "rev-vdW-DF2": 0.2, "RPBE": -0.03, "ωB97M-V on a cluster": -0.12}], "agreement": {"margin": 0.03, "all methods but CCSD(T) on a cluster and RPBE and ωB97M-V on a cluster": {"on_each_member's_sign": {"agree": 2, "disagree": 0, "too_close_to_tell": 3}, "on_each_pair's_order": {"agree": 9, "disagree": 0, "too_close_to_tell": 1}}, "all methods": {"on_each_member's_sign": {"agree": 2, "disagree": 2, "too_close_to_tell": 1}, "on_each_pair's_order": {"agree": 9, "disagree": 0, "too_close_to_tell": 1}}, "HSE06-D3(BJ) against r²SCAN+rVV10": {"on_each_member's_sign": {"agree": 2, "disagree": 0, "too_close_to_tell": 3}, "on_each_pair's_order": {"agree": 9, "disagree": 0, "too_close_to_tell": 1}, "mean_difference": -0.134, "mean_absolute_difference_as_percent_of_the_mean_size": 45.0, "mean_absolute_difference_in_changes_between_members_as_percent_of_their_mean_size": 3.5}, "rev-vdW-DF2 against r²SCAN+rVV10": {"on_each_member's_sign": {"agree": 4, "disagree": 0, "too_close_to_tell": 1}, "on_each_pair's_order": {"agree": 9, "disagree": 0, "too_close_to_tell": 1}, "mean_difference": 0.056, "mean_absolute_difference_as_percent_of_the_mean_size": 18.8, "mean_absolute_difference_in_changes_between_members_as_percent_of_their_mean_size": 7.5}, "CCSD(T) on a cluster against r²SCAN+rVV10": {"on_each_member's_sign": {"agree": 2, "disagree": 2, "too_close_to_tell": 1}, "on_each_pair's_order": {"agree": 9, "disagree": 0, "too_close_to_tell": 1}, "mean_difference": -0.186, "mean_absolute_difference_as_percent_of_the_mean_size": 62.4, "mean_absolute_difference_in_changes_between_members_as_percent_of_their_mean_size": 2.7}, "RPBE against r²SCAN+rVV10": {"on_each_member's_sign": {"agree": 2, "disagree": 1, "too_close_to_tell": 2}, "on_each_pair's_order": {"agree": 9, "disagree": 0, "too_close_to_tell": 1}, "mean_difference": -0.196, "mean_absolute_difference_as_percent_of_the_mean_size": 65.8, "mean_absolute_difference_in_changes_between_members_as_percent_of_their_mean_size": 9.8}, "ωB97M-V on a cluster against r²SCAN+rVV10": {"on_each_member's_sign": {"agree": 2, "disagree": 2, "too_close_to_tell": 1}, "on_each_pair's_order": {"agree": 9, "disagree": 0, "too_close_to_tell": 1}, "mean_difference": -0.256, "mean_absolute_difference_as_percent_of_the_mean_size": 85.9, "mean_absolute_difference_in_changes_between_members_as_percent_of_their_mean_size": 4.3}}}]}